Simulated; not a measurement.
{"formula": "LaZn2Al2", "space_group": "I4/mmm", "property": "optical response and colour of a metal", "method": {"name": "r²SCAN", "program": "dft", "known_error": "In our tests on 21 metals, its reflectance near 633 nm missed the measured one by 4 percentage points in the median, but by 19 to 28 in copper, TiN and AuAl₂, and in an earlier test by 38 in VN."}, "notes": ["The spectrum is that of independent particles, without local fields or spin–orbit coupling. The free electrons' damping isn't calculated, but taken as 0.1 eV. The transitions between bands are smeared by 0.1 eV, and their lifetimes, which would smooth peaks and dips, are left out.", "A reflectance is a flat surface's at normal incidence, and the colour is that of its mirror reflection in daylight. They and ε are means over polarisations. The film is free-standing and has that mean ε, and the sunlight is AM1.5G. The sphere is far smaller than the wavelength, and a value for a range is a mean over photon energy.", "r²SCAN misplaces the f levels of La, so the transitions from or to them are unreliable.", "The lowest plasmon is taken as the first energy at which ε₁ rises through zero with an ε₂ under 2, or under 5 if that zero is sharp. The strongest peak of energy loss can lie far higher. Over 8 eV ε₁ often grazes zero, so the plasmon can be many eV wide, and another zero could have counted. Its energy hasn't been tested against measurement.", "The remaining notes are on the crystal's structure and ground state.", "A crystal with this formula and space group has been made, but this one began from another, predicted structure, and needn't have the same arrangement of atoms."], "values": {"unscreened_plasma_energy_of_free_electrons_eV": 5.06, "least_unscreened_plasma_energy_over_polarisations_eV": 4.87, "polarisation_of_plasmon_and_onset": "none, as they are those of the mean ε", "lowest_plasmon_eV": 13.07, "interband_onset_eV": null, "reflectance_percent": {"450 nm": 60, "550 nm": 58, "633 nm": 58, "650 nm": 58}, "permittivity_at_633_nm": {"ε1": 0.7, "ε2": 27}, "interband_ε2": {"0.5 eV": 16, "0.75 eV": 18, "1 eV": 23, "1.25 eV": 30, "1.5 eV": 26, "2 eV": 27, "3 eV": 17, "5 eV": 7.6}, "colour_CIELAB": {"L*": 81, "a*": 2, "b*": -1, "C*": 2}, "sunlight_absorbed_by_an_opaque_piece_percent": 40, "daylight_through_a_10_nm_film_percent": 18, "width_of_hyperbolic_range_eV": 0.0, "absorption_of_a_small_sphere_in_water_um2_per_um3": {"400 to 700 nm": 12, "700 to 1350 nm": 4.9}, "mean_interband_ε2_from_800_to_2500_nm": 23}, "structure": {"cell": {"a": 4.341, "c": 10.674}, "sites": [["La", "2a", 0, 0, 0], ["Zn", "4d", 0, 0.5, 0.25], ["Al", "4e", 0, 0, 0.3787]], "relaxed_in": "r²SCAN", "starting_structure": "a calculated one from the Alexandria database"}, "ground_state": {"method": "r²SCAN", "program": "dft", "energy_above_hull_meV_per_atom": 53, "magnetic_order": "none"}, "notes_on_the_results": {"notes": ["The free electrons' plasma energy is 5.06 eV (5.1 across c and 4.9 along c). The mean ε₁ first rises through zero at 0.94 eV, but with an ε₂ of 25 that is too damped to count as a plasmon. The lowest zero that is sharp, or has little loss, is the plasmon at 13.07 eV.", "Up to 8 eV, the mean ε₂ of the transitions between bands has a local peak of 30 at 1.3 eV. It is already over 1 at 0.3 eV, the lowest energy that is looked at, so no onset is given. A clear window, in which it stays under 1 just above the plasmon, is looked for only where the plasmon lies under 5 eV.", "At 633 nm, by axis, ε is 2.1 + 30i across c and −2.1 + 21i along c. Depending on the polarisation, it reflects 59% across c and 56% along c, a contrast of 3 points.", "The absorption of a small sphere of it in water has no strong, clear peak between 0.5 and 5 eV, but rises to 66 μm² per μm³ by 5 eV. The sphere's plasmon needs ε₁ near −3.5 and a small ε₂.", "From 1.25 eV to 2.03 eV, ε₁ is negative for one polarisation and positive for another. But to count as hyperbolic it has to be larger in size than ε₂ in both, and no such range is 0.05 eV wide. Within that stretch it comes nearest at 1.92 eV, where ε is 3.0 + 30i across c and −2.0 + 22i along c.", "The remaining notes are on the crystal's structure and ground state.", "The crystal lies 53 meV per atom above another structure of this formula, a measured one (COD 1523892) in space group I4/mmm too but with its atoms arranged differently."]}, "run_times": {"this_property": ["r²SCAN single point with independent-particle optics (5 atoms, 576 k-points, 63 bands, k·p interpolation between the k-points): 28 s on 4 vCPUs (AMD EPYC)."]}}